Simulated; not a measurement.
{"formula": "CdAl2SeS3", "space_group": "P1", "property": "lattice thermal conductivity", "of": {"temperature_K": 600}, "method": {"name": "the phonons' Boltzmann equation with three-phonon, four-phonon and isotope scattering, and wave-like tunnelling between branches, on forces from r²SCAN", "program": "The DFT code, phono3py 4.13 and FourPhonon 1.3, with our own scripts for the force constants", "known_error": "In our test of r²SCAN near 300 K on 44 crystals that are bonded in three dimensions, it lay typically 13% above single crystals' measured values and 50% above polycrystals', and one in ten was off by a factor of 2."}, "notes": ["Se and S are ordered here on sites with like surroundings, over which a real sample may mix them at random. The conductivity is the ordered model's. Scattering by disorder is left out, so the disordered alloy's may be several times lower, above all where it mixes unlike masses.", "The conductivity is a mean over directions, for the perfect lattice as it is at 0 K, whether or not that survives to this temperature.", "The force constants were fitted to the forces in 296 randomly displaced supercells, with Born charges found by perturbation theory with r²SCAN.", "The strongest bonds set the cubic forces' share, which says little of a loosely held atom.", "The carriers' medians are weighted by the heat that each mode carries, and that of the free path needn't be the product of the other two. These medians follow whichever modes still carry the heat, so more scattering can raise them.", "Branches are counted from the lowest at each wavevector.", "The phonons' mesh has 1,573 wavevectors, and a listed mode's share of the heat is that of all its equivalent wavevectors together. The modes nearest Γ also stand for the longer waves that the mesh misses, so their shares, and those of the lowest frequencies, depend on the mesh.", "Tunnelling between branches is in the conductivity, and is left out of the shares of the heat and of the medians.", "An element's sites are numbered in the order in which the structure lists them.", "Wavevectors q are in the reciprocal axes of the conventional cell.", "The remaining notes are on the crystal's structure and ground state.", "The gap in r²SCAN is typically 20 to 30% too narrow, by our tests."], "values": {"conductivity_W_per_m_K": 3.0, "conductivity_by_axis_W_per_m_K": {"a": 2.9, "b": 2.8, "c": 3.1}, "principal_conductivities_W_per_m_K": [2.7, 2.9, 3.2], "isotopically_pure_conductivity_W_per_m_K": 3.0, "conductivity_in_100_nm_grains_W_per_m_K": 1.7, "conductivity_by_axis_within_one_100_nm_grain_W_per_m_K": {"a": 1.7, "b": 1.6, "c": 1.8}, "frequency_below_which_heat_is_carried_in_100_nm_grains_cm-1": {"50%": 44, "90%": 120}, "percent_of_heat_by_the_lowest_three_branches_in_100_nm_grains": 83, "lattice_thermal_diffusivity_mm2_per_s": 1.7, "isochoric_heat_capacity_MJ_per_m3_K": 1.7, "heat_carriers": {"median_free_path_nm": 67, "median_speed_km_per_s": 2.6, "median_lifetime_ps": 24, "percent_of_heat_capacity_that_carries_half_the_heat": 0.39}, "frequency_below_which_heat_is_carried_cm-1": {"50%": 32, "90%": 73}, "percent_of_heat_by_frequency_cm-1": {"0 to 20": 23, "20 to 40": 39, "40 to 60": 23, "60 to 80": 6, "80 to 100": 2, "100 to 120": 2, "120 to 140": 1, "over 140": 5}, "percent_of_heat_by_branch": {"1": 35, "2": 31, "3": 24, "4": 1, "5": 1, "6": 2, "7 to 21": 5}, "modes_that_carry_the_most_heat": [{"branch": 1, "at": "q = (1/13, 0, 0)", "equivalent_wavevectors": 2, "frequency_cm-1": 11, "speed_km_per_s": 3.1, "lifetime_ps": 160, "percent_of_heat": 3.0}, {"branch": 3, "at": "q = (1/13, 0, 0)", "equivalent_wavevectors": 2, "frequency_cm-1": 24, "speed_km_per_s": 4.5, "lifetime_ps": 67, "percent_of_heat": 2.6}, {"branch": 1, "at": "q = (0, 1/11, 0)", "equivalent_wavevectors": 2, "frequency_cm-1": 13, "speed_km_per_s": 3.2, "lifetime_ps": 110, "percent_of_heat": 2.5}, {"branch": 2, "at": "q = (0, 1/11, −1/11)", "equivalent_wavevectors": 2, "frequency_cm-1": 19, "speed_km_per_s": 3.2, "lifetime_ps": 94, "percent_of_heat": 2.1}, {"branch": 1, "at": "q = (0, 1/11, −1/11)", "equivalent_wavevectors": 2, "frequency_cm-1": 13, "speed_km_per_s": 2.8, "lifetime_ps": 120, "percent_of_heat": 2.1}, {"branch": 3, "at": "q = (1/13, 0, −1/11)", "equivalent_wavevectors": 2, "frequency_cm-1": 28, "speed_km_per_s": 4.7, "lifetime_ps": 45, "percent_of_heat": 2.0}, {"branch": 3, "at": "q = (0, 1/11, 0)", "equivalent_wavevectors": 2, "frequency_cm-1": 27, "speed_km_per_s": 4.4, "lifetime_ps": 45, "percent_of_heat": 1.9}, {"branch": 1, "at": "q = (1/13, 0, −1/11)", "equivalent_wavevectors": 2, "frequency_cm-1": 11, "speed_km_per_s": 2.5, "lifetime_ps": 150, "percent_of_heat": 1.8}], "heat_capacity_weighted_anharmonic_linewidth_percent_of_frequency": 2.9, "cubic_forces_at_classical_thermal_displacements_percent_of_harmonic": 25, "four_phonon_percent_of_heat_carrying_phonons_scattering": 15, "tunnelling_percent_of_conductivity": 4}, "structure": {"cell": {"a": 5.623, "b": 5.688, "c": 6.467, "alpha": 115, "beta": 115.12, "gamma": 90.73}, "sites": [["Cd", "1a", 0, 0, 0], ["Al", "1a", 0.5072, 0.4924, 1.0004], ["Al", "1a", 0.7615, 0.2574, 0.5093], ["Se", "1a", 0.4109, 0.8642, 0.285], ["S", "1a", 0.1349, 0.1506, 0.7373], ["S", "1a", 0.6126, 0.5847, 0.7377], ["S", "1a", 0.8573, 0.3916, 0.2651]], "relaxed_in": "r²SCAN", "starting_structure": "a calculated one from the Open Quantum Materials Database"}, "ground_state": {"method": "r²SCAN", "program": "dft", "energy_above_hull_meV_per_atom": 3, "magnetic_order": "none"}, "notes_on_the_results": {"notes": ["The direction of the lowest principal value lies 28° from the normal to a and c.", "The conductivity would be 18% higher without four-phonon scattering, and 1% lower in the relaxation-time approximation.", "Our own correction for the longest sound waves, which phono3py's mesh samples poorly, gives 16% of the conductivity.", "The grains' walls are taken to scatter every phonon. The conductivity in grains includes 0.12 W/(m K) of tunnelling, which was calculated again with the walls' scattering added to the modes' widths. The values by axis within one grain include tunnelling.", "Tunnelling isn't calculated again for the mean values without four-phonon scattering and with one isotope of each element, but is held at 0.12 W/(m K).", "By the fitted force constants, the lowest optical mode at Γ is 78 cm⁻¹, with 43% of its kinetic energy on Cd, 34% on Se and 17% on S (11% on S3); and the lowest mode of the waves that double the cell, at q = (0, 1/2, 1/2), is 44 cm⁻¹, with 51% of its kinetic energy on Cd, 23% on Se and 16% on S. A mode can be low because its atoms are heavy, so these shares needn't show which atom is held most loosely.", "A separate calculation of its harmonic spectrum, by frozen waves, found no imaginary mode at its own wavevectors."]}, "run_times": {"this_property": ["Drawing of randomly displaced supercells: 1 s on 4 vCPUs (Intel Xeon).", "r²SCAN single point, 258 runs: from 10 s (21 atoms, 12 k-points) to 60 s (35 atoms, 9 k-points) on 4 vCPUs (Intel Xeon), summing to 1.9 h.", "r²SCAN single point, 42 runs: from 7 s to 28 s (both of those: 35 atoms, 12 k-points) on 16 vCPUs (Intel Xeon), summing to 9.8 min.", "r²SCAN DFPT permittivity and Born charges with their ground state (7 atoms, 4×4×4 k-mesh, further k-points of its own for the field's response): 17 s on 16 vCPUs (AMD EPYC).", "phono3py and FourPhonon, phonon Boltzmann transport with three-phonon scattering and randomly sampled four-phonon processes, after a fit of force constants to given forces (7 atoms, 1,573 three-phonon q-points): 10 min on 16 vCPUs (AMD EPYC).", "Together these used 13 vCPU-hours."]}}